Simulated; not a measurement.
{"formula": "Cu2ZnGeTe3S", "space_group": "Cm", "property": "point defect", "of": {"defect": "F on Te's site", "site": ["Te", "2a", 0.613, 0, 0.2034]}, "method": {"name": "HSE06 supercell at one k-point, with the atoms held where r²SCAN+rVV10 left them after a search in PBEsol, and corrected for its size", "program": "VASP 6.6.1, with our DFT code for the band gap and the permittivities, and pydefect 0.10.1 for the correction", "known_error": "Twenty donors' levels were 0.13 eV from measured ones on average, but the eight deeper than 0.1 eV were 0.3 off and the worst 1.2; those tests had no host whose gap r²SCAN closes."}, "notes": ["Only the nearest neighbours are listed, so longer bonds may be left out.", "The remaining notes are on the crystal's structure and ground state.", "r²SCAN+rVV10 puts Cu's and Ag's filled d levels too high, so such a compound's gap is typically 0.6 to 1.1 eV too narrow, and can close."], "caution": "Some of these results are doubtful; see the notes after them.", "structure": {"cell": {"a": 8.185, "b": 8.263, "c": 7.051, "beta": 124.96}, "sites": [["Cu", "4b", 0, 0.2235, 0], ["Zn", "2a", 0.4655, 0, 0.4591], ["Ge", "2a", 0.0059, 0, 0.4673], ["Te", "2a", 0.613, 0, 0.2034], ["Te", "4b", 0.1221, 0.2503, 0.7407], ["S", "2a", 0.112, 0, 0.2246]], "relaxed_in": "r²SCAN+rVV10", "starting_structure": "a calculated one from the Open Quantum Materials Database"}, "values": {"host_band_gap_eV": 0.49, "stable_charges": [1, -1], "transition_levels": [{"charges": "+1/-1", "above_valence_band_eV": 0.34, "below_conduction_band_eV": 0.15}]}, "ground_state": {"method": "r²SCAN+rVV10", "program": "our DFT code", "energy_above_hull_meV_per_atom": 61, "magnetic_order": "none"}, "notes_on_the_results": {"notes": ["Charges from +1 to −1 were calculated, in a supercell of 48 atoms whose images lie 10.9 Å apart. There, at one mean-value k-point, away from Γ, VASP relaxed twelve defect structures with PBEsol, and then, with r²SCAN+rVV10, the best at each charge that the defect held. A relaxation stops, often at its first step in the second functional, once it is predicted to gain under 4 meV more in the first or 8 meV in the second, and that gain is counted. One that runs out of steps may have up to 50 meV left. The size correction (after Kumagai and Oba) uses a static permittivity of 10.8 to 11.8 by axis, from our DFT code's perturbation theory with r²SCAN. That functional gives this crystal next to no gap, so the permittivity is a rough one, from a coarse k-mesh that avoids the points of high symmetry, and with the response to a field in HSE06. Of two sites it is on the one that is lowest at a charge of +1, by 0.02 eV in PBEsol. Its other charges were started only there, and on another site its levels may differ.", "VASP then ran HSE06 on two of the defect's structures and on the perfect cell, with the atoms held. Those are the states that were stable in r²SCAN or might become so, and the hybrid hasn't tested any other charge. The valence-band top is the perfect cell's highest level, moved by r²SCAN's step from its k-point to the true top, and the gap of 0.5 eV is HSE06's by our DFT code. Spin–orbit coupling is left out, and may narrow that gap by up to a few tenths of an eV.", "As the Fermi level rises through the gap, the defect's charge goes from +1 to −1. (+1/−1) lies 0.34 eV above the valence-band top and 0.15 eV below the conduction-band bottom. It takes more than one electron at once (negative U), and there the charge 0 lies 0.12 eV higher by a hydrogen-like estimate.", "Counting from the valence-band top, the study from r²SCAN+rVV10's energies, in the same gap, has (+1/−1) at 0.22 eV.", "At a charge of +1, it has 1 Ge at 1.79 Å, where Te had 2 Cu at 2.57 Å, 1 Ge at 2.64 Å and 1 Zn at 2.68 Å (of which 2 Cu are now 3.51 Å away and 1 Zn is now 3.99 Å away), and lies 1.1 Å off the site. At a charge of −1, it has 1 Zn at 1.91 Å and 1 Cu at 2.27 Å, where Te had 2 Cu at 2.57 Å, 1 Ge at 2.64 Å and 1 Zn at 2.68 Å (of which 1 Cu is now 3.73 Å away and 1 Ge is now 2.92 Å away), and lies 1.0 Å off the site.", "In r²SCAN+rVV10 the crystal's bands meet or nearly do, so its step to the valence-band top is rough."]}, "run_times": {"this_property": ["Our DFT code, r²SCAN single point, 2 runs (8 atoms): 25 s (60 k-points) and 35 s (200 k-points) on 4 vCPUs (Intel Xeon).", "Our DFT code, r²SCAN single point with band energies, 4 runs (8 atoms): from 14 s (100 k-points, bands at 4 k-points) to 1.8 min (128 k-points, bands at 1,053 k-points) on 4 vCPUs (Intel Xeon), summing to 3.5 min.", "Our DFT code, HSE06 single point with band energies, 2 runs (8 atoms, 75 k-points): 76 s (bands at 5 k-points) and 1.9 min (bands at 3 k-points) on 16 vCPUs (AMD EPYC).", "Our DFT code, HSE06 single point (8 atoms, 75 k-points): 72 s on 16 vCPUs (AMD EPYC).", "Our DFT code, r²SCAN DFPT permittivity and Born charges with their ground state, stopped by an error (8 atoms, 45 k-points): 2.5 min on 16 vCPUs (AMD EPYC).", "Our DFT code, HSE06 DFPT permittivity and Born charges with their ground state (8 atoms, 45 k-points): 14 min on 16 vCPUs (AMD EPYC).", "Our DFT code, r²SCAN DFPT Γ-point phonons with their ground state (8 atoms, 45 k-points): 30 min on 4 vCPUs (AMD EPYC 9R45).", "pydefect, finite-size charge corrections, 13 runs: 2 to 3 s each on 4 vCPUs, summing to 28 s.", "Its runs, timed or not, include those on the perfect crystal, and the semilocal search for the defect's structures."]}}